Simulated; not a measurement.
{"formula": "Mg4InSn3", "space_group": "Pmmm", "property": "Bader charges", "method": {"name": "r²SCAN, with Bader's analysis of the density", "program": "our DFT code", "known_error": "In our tests on over 100 crystals, our DFT code's and VASP's mean charges of an element differed by 0.01 e in the median, and by about 0.3 e at most, in perchlorates, where our DFT code's match a calculation with all the electrons."}, "notes": ["Sites are numbered by element in the order of the structure's list, and are given only where an element's atoms differ by 0.05 e or more.", "A Bader charge is not an oxidation state: in a salt it's usually smaller, and in an alloy it also counts how the atoms share the space.", "Our own script averages the atoms' charges, and gives any maximum of the density on a bond between two like atoms of a non-metal or metalloid to those atoms.", "Electrons between the atoms, as in an electride, count as an atom's unless the density has a maximum there.", "The values leave out spin–orbit coupling.", "The remaining notes are on the crystal's structure and ground state.", "r²SCAN puts grey tin, the reference for Sn, about 0.1 eV per atom too far below white tin, the metal (against the real difference in Mehl et al., arXiv:2010.07168). So a metal's formation energy can be about 0.1 eV too high for each Sn atom, as our fit to measured intermetallics also finds, with a wide scatter. That changes its energy above the hull only where elemental Sn is a competing phase."], "values": {"mean_charges_e": {"Mg": 1.46, "In": -1.24, "Sn": -1.54}, "charges_of_unlike_sites_e": {"Sn1": -1.46, "Sn2": -1.58}, "mean_basin_volumes_Å3": {"Mg": 8.0, "In": 35.9, "Sn": 39.4}}, "structure": {"cell": {"a": 4.288, "b": 4.607, "c": 9.421}, "sites": [["Mg", "1a", 0, 0, 0], ["Mg", "1c", 0, 0, 0.5], ["Mg", "2r", 0, 0.5, 0.2494], ["In", "1f", 0.5, 0.5, 0], ["Sn", "1h", 0.5, 0.5, 0.5], ["Sn", "2s", 0.5, 0, 0.2468]], "relaxed_in": "r²SCAN", "starting_structure": "a calculated one from the Alexandria database"}, "ground_state": {"method": "r²SCAN", "program": "our DFT code", "energy_above_hull_meV_per_atom": 100, "magnetic_order": "none"}, "run_times": {"this_property": ["Our DFT code, r²SCAN single point with Bader charges (8 atoms, 504 k-points): 27 s on 4 vCPUs (AMD EPYC)."]}}